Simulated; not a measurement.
{"material": "amorphous Zr₄₃Si₃₁Ta₂₆ oxide", "family": "amorphous high-κ oxides", "design": {"base": "Zr", "second": "Ta", "second_percent": 26, "third": "Si", "third_percent": 31, "fourth": null, "fourth_percent": 0, "nitrogen": 0}, "nominal_atomic_percent": {"O": 68.05, "Si": 9.9, "Ta": 8.31, "Zr": 13.74}, "method": "One cell of this glass, which learned potentials quenched from the melt and DFT then relaxed. One cell's values scatter about the glass's. Springs kept the hot anions from pairing. So fast a quench leaves more disorder than a real glass has, and the composition may really crystallise or unmix. VASP then calculated the cells in r²SCAN+rVV10 at one k-point, without spin. A cell counts as relaxed if no force is over 0.15 eV/Å. A learned potential proposes how the ions follow a strain or a field, and directions in which it slides are pinned. That can leave one cell's modulus a fifth too high. The moduli are Voigt's averages, an upper bound. Neighbours are counted within 1.32 times the cation's usual distance to its three nearest anions, and their means are over the cations. The mean bond length averages each kind of bond's median. The formation energy is from the elements' crystals and molecules, whose runs had their own cutoff and k-meshes, with no correction. The electrons' responses are plain r²SCAN's. The spectrum is of independent electrons on a finer mesh, with the empty bands raised by HSE06's shift. Tauc's line is fitted where α is 30,000 to 200,000 per cm, and no gap is given where it ends well below the cells' lowest transitions. The index is at 633 nm, from ε∞ in a finite field, with that spectrum's dispersion.", "check_against_measurements": {"summary": "Against measurements on dense films and bulk glasses of oxides and oxynitrides, this method's mean error, and its root-mean-square error in a change, were: density 1% low and 5% (45 cases); Young's modulus 18% low and 21% (29 cases); index 1% high and 3% (34 cases); dielectric constant κ 3% low and 37% (76 cases); Tauc gap 13% low and 23% (31 cases, and 1 with no value). Over amorphous materials of all sorts, they were 1% high and 2% for 50 bond lengths, and 1% high and 13% for 53 coordination numbers. No formation energy or thermal conductivity was compared.", "properties": {"density": {"bar": "met", "least_change_taken_as_resolved": "12%"}, "Young's modulus": {"bar": "missed, with an error in a change of 21% (23% among films), against a bar of 11% and 64% for predicting no change", "least_change_taken_as_resolved": "26%"}, "refractive index": {"bar": "missed, with an error in a change of 4.1% among films, against a bar of 3.5% and 19% for predicting no change", "least_change_taken_as_resolved": "7%"}, "dielectric constant κ": {"bar": "missed, with an error in a change of 37% (45% among films), against a bar of 15% and 90% for predicting no change", "least_change_taken_as_resolved": "57%"}, "Tauc gap": {"bar": "missed, with an error in a change of 23%, against a bar of 9% and 39% for predicting no change", "least_change_taken_as_resolved": "26%"}, "mean bond length": {"bar": "missed, with an error in a change of 2.7% among films, against a bar of 2% and 22% for predicting no change", "least_change_taken_as_resolved": "4%"}, "mean coordination number": {"bar": "missed, with an error in a change of 13% (15% among films), against a bar of 10% and 69% for predicting no change", "least_change_taken_as_resolved": "17%"}}}, "known_limit": "In the comparison with measurements, five of nine films with much La or Zr had a calculated κ of 1.6 to 1.8 times the measured one, though two of LaLuO₃ had a third too little. So a rise in κ that comes from adding either may not be real.", "atoms_in_the_cell": {"O": 69, "Si": 9, "Ta": 10, "Zr": 13}, "density_g_per_cm3": 5.616, "youngs_modulus_gpa": 116.21, "mean_coordination": 5.781, "mean_bond_length_angstrom": 1.993, "formation_energy_ev_per_atom": -3.258, "bulk_modulus_gpa": 101.403, "shear_modulus_gpa": 44.389, "failures": [], "structure_from_the_learned_potential": {"cubic_cell_side_angstrom": 10.889, "positions_angstrom": {"O": [[10.652, 9.736, 2.817], [6.326, 7.849, 7.531], [8.638, 0.11, 8.833], [9.773, 7.527, 7.454], [10.05, 5.668, 5.68], [2.118, 3.061, 2.607], [9.962, 1.654, 4.395], [1.419, 6.789, 6.623], [6.127, 1.453, 7.083], [2.416, 9.238, 6.672], [8.057, 9.486, 6.48], [4.763, 3.055, 5.074], [3.123, 0.597, 3.171], [5.111, 3.909, 7.958], [10.658, 10.609, 6.98], [6.72, 7.684, 4.951], [4.21, 8.974, 0.724], [2.998, 9.348, 9.562], [4.503, 2.613, 2.526], [0.654, 0.689, 9.513], [1.261, 0.637, 1.359], [1.715, 7.048, 9.824], [3.873, 0.743, 5.529], [9.952, 5.009, 8.441], [5.432, 7.459, 10.001], [1.12, 10.642, 4.821], [3.984, 0.238, 8.075], [3.053, 1.501, 10.267], [1.661, 1.378, 7.279], [3.282, 6.438, 0.941], [7.078, 5.56, 9.375], [10.292, 7.233, 10.823], [3.436, 5.377, 3.428], [5.049, 5.587, 6.135], [4.361, 5.345, 9.841], [4.659, 0.749, 1.095], [10.373, 2.676, 6.946], [9.591, 2.552, 1.653], [8.263, 3.551, 5.171], [9.044, 4.68, 3.049], [2.331, 3.565, 8.623], [9.702, 10.401, 0.591], [0.241, 9.057, 8.977], [5.457, 9.874, 6.078], [0.779, 5.651, 2.025], [8.449, 8.53, 9.387], [9.285, 4.769, 0.233], [1.708, 2.516, 5.02], [7.739, 3.206, 7.74], [5.617, 7.054, 2.105], [6.311, 4.019, 0.994], [9.262, 2.515, 9.76], [3.624, 7.184, 8.09], [4.801, 9.035, 3.368], [6.436, 5.11, 4.095], [1.08, 9.05, 0.629], [1.999, 8.625, 3.673], [0.569, 3.266, 10.789], [3.258, 3.668, 0.527], [6.293, 10.589, 9.513], [7.942, 6.803, 0.587], [3.748, 7.668, 5.445], [7.176, 2.057, 2.922], [8.955, 7.208, 3.215], [5.506, 2.287, 10.026], [10.683, 8.255, 5.12], [7.615, 5.469, 6.666], [7.405, 1.2, 0.35], [6.685, 9.425, 1.39]], "Si": [[4.931, 0.422, 6.772], [0.62, 8.131, 10.267], [0.228, 10.259, 1.333], [2.795, 7.653, 6.773], [6.64, 8.706, 6.234], [9.865, 3.253, 0.2], [5.352, 8.673, 1.888], [0.585, 9.247, 4.103], [10.756, 7.056, 6.236]], "Ta": [[8.84, 2.787, 3.387], [2.489, 4.978, 1.894], [6.062, 2.201, 1.321], [9.151, 4.211, 6.976], [3.946, 3.498, 9.477], [9.358, 9.532, 7.867], [0.454, 1.324, 5.757], [3.395, 2.235, 4.149], [2.837, 1.719, 1.319], [3.536, 7.552, 10.251]], "Zr": [[4.978, 6.493, 4.252], [8.155, 5.997, 4.55], [7.312, 1.676, 9.068], [4.447, 10.749, 10.127], [6.197, 5.937, 0.386], [0.57, 2.493, 8.894], [1.735, 10.493, 8.264], [6.199, 3.785, 6.166], [5.505, 6.132, 8.084], [8.858, 6.448, 9.504], [3.387, 9.725, 4.587], [7.897, 9.985, 10.807], [9.694, 6.2, 1.723]]}}, "structure_relaxed_by_dft": {"cubic_cell_side_angstrom": 10.877, "positions_angstrom": {"O": [[10.627, 9.724, 2.812], [6.333, 7.849, 7.531], [8.638, 0.117, 8.816], [9.769, 7.506, 7.457], [10.043, 5.655, 5.676], [2.114, 3.054, 2.607], [9.952, 1.654, 4.39], [1.426, 6.77, 6.635], [6.134, 1.456, 7.052], [2.402, 9.233, 6.687], [8.064, 9.473, 6.464], [4.723, 3.075, 5.081], [3.114, 0.594, 3.154], [5.118, 3.896, 7.947], [10.646, 10.616, 6.952], [6.712, 7.673, 4.945], [4.206, 8.958, 0.725], [2.992, 9.349, 9.557], [4.499, 2.609, 2.516], [0.61, 0.704, 9.492], [1.238, 0.645, 1.347], [1.722, 7.038, 9.803], [3.87, 0.744, 5.509], [9.957, 4.986, 8.442], [5.441, 7.449, 9.992], [1.133, 10.625, 4.808], [3.992, 0.249, 8.06], [3.033, 1.487, 10.222], [1.673, 1.392, 7.275], [3.286, 6.418, 0.934], [7.08, 5.548, 9.378], [10.285, 7.23, 10.806], [3.43, 5.36, 3.433], [5.036, 5.587, 6.137], [4.376, 5.336, 9.833], [4.638, 0.741, 1.085], [10.354, 2.665, 6.943], [9.564, 2.549, 1.651], [8.252, 3.551, 5.176], [9.017, 4.684, 3.052], [2.332, 3.594, 8.611], [9.692, 10.372, 0.569], [0.25, 9.054, 8.964], [5.449, 9.856, 6.072], [0.772, 5.642, 2.023], [8.449, 8.524, 9.368], [9.284, 4.776, 0.231], [1.693, 2.513, 5.013], [7.729, 3.208, 7.733], [5.601, 7.043, 2.114], [6.332, 4.006, 0.994], [9.229, 2.523, 9.754], [3.644, 7.189, 8.086], [4.793, 9.049, 3.371], [6.428, 5.094, 4.106], [1.089, 9.039, 0.633], [1.994, 8.605, 3.653], [0.569, 3.256, 10.78], [3.245, 3.646, 0.519], [6.298, 10.569, 9.491], [7.938, 6.813, 0.592], [3.734, 7.667, 5.437], [7.154, 2.045, 2.935], [8.944, 7.22, 3.226], [5.497, 2.269, 10.024], [10.681, 8.244, 5.127], [7.601, 5.475, 6.675], [7.402, 1.181, 0.355], [6.678, 9.414, 1.405]], "Si": [[4.934, 0.425, 6.749], [0.628, 8.122, 10.255], [0.221, 10.245, 1.328], [2.796, 7.649, 6.775], [6.642, 8.699, 6.223], [9.849, 3.252, 0.202], [5.341, 8.665, 1.901], [0.581, 9.231, 4.092], [10.755, 7.04, 6.236]], "Ta": [[8.816, 2.783, 3.387], [2.484, 4.965, 1.89], [6.054, 2.187, 1.321], [9.141, 4.206, 6.967], [3.949, 3.497, 9.461], [9.357, 9.52, 7.863], [0.443, 1.314, 5.756], [3.377, 2.235, 4.139], [2.823, 1.712, 1.304], [3.54, 7.544, 10.238]], "Zr": [[4.955, 6.474, 4.259], [8.143, 6.0, 4.552], [7.32, 1.681, 9.055], [4.454, 10.739, 10.1], [6.194, 5.929, 0.398], [0.577, 2.515, 8.869], [1.739, 10.507, 8.274], [6.188, 3.771, 6.148], [5.524, 6.128, 8.076], [8.861, 6.436, 9.491], [3.367, 9.718, 4.584], [7.879, 9.959, 10.798], [9.68, 6.205, 1.729]]}}, "run_times": ["melt and quench on the learned potential PET-MAD-S 1.6 (with VASP's single points, to correct its pressure), 6 runs (97 to 101 atoms): 6,106 to 6,948 s each on 4 vCPUs (AMD EPYC).", "r²SCAN+rVV10 relaxation in VASP, 6 runs (97 to 101 atoms): 242 to 1,680 s each on 16 vCPUs (AMD EPYC, Intel Xeon).", "r²SCAN response to a field in VASP, 4 runs (97 to 100 atoms): 1,024 to 3,305 s each on 16 vCPUs (AMD EPYC, Intel Xeon).", "r²SCAN+rVV10 force constants in VASP, 4 runs (97 to 100 atoms): 475 to 877 s each on 16 vCPUs (AMD EPYC).", "r²SCAN+rVV10 elastic constants in VASP, 6 runs (97 to 101 atoms): 806 to 1,534 s each on 16 vCPUs (AMD EPYC, Intel Xeon).", "HSE06 levels in VASP, 4 runs (97 to 100 atoms): 160 to 315 s each on 16 vCPUs (AMD EPYC).", "r²SCAN optical spectrum in VASP, 4 runs (97 to 100 atoms): 620 to 913 s each on 16 vCPUs (AMD EPYC)."]}